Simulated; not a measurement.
{"formula": "Mg3(PO4)2", "space_group": "P-1", "property": "refractive index and optical absorption", "method": {"name": "r²SCAN by independent particles, moved to HSE06's gap, without excitons, local fields, phonons or spin–orbit coupling", "program": "dft", "known_error": "In our tests on 54 crystals with direct gaps over 1.2 eV, it missed the refractive index measured below the gap by 3% on average, while Abbe numbers were about a quarter too high, and absorption near the edge was often only half the measured."}, "notes": ["The onsets share the error of HSE06's gap. In our tests on 19 crystals other than halides to which it gave over 6 eV, HSE06 missed the measured gap, mostly an edge of absorption, by 0.65 eV on average, and was usually too narrow.", "The remaining notes are on the crystal's structure and ground state.", "A real form can lie above another if it is made at high pressure or temperature. DFT can also misrank two forms, as r²SCAN puts rutile above anatase, and hcp Co above bcc.", "The gap in r²SCAN is typically 20 to 30% too narrow, by our tests."], "structure": {"cell": {"a": 8.51, "b": 8.986, "c": 9.317, "alpha": 115.93, "beta": 91.43, "gamma": 114.43}, "sites": [["Mg", "2i", 0.0153, 0.392, 0.3219], ["Mg", "2i", 0.094, 0.0217, 0.7617], ["Mg", "2i", 0.0983, 0.6925, 0.1739], ["Mg", "2i", 0.4022, 0.3181, 0.3395], ["Mg", "2i", 0.4226, 0.2004, 0.6273], ["Mg", "2i", 0.4826, 0.2068, 0.9439], ["P", "2i", 0.1709, 0.3219, 0.5937], ["P", "2i", 0.23, 0.9338, 0.05], ["P", "2i", 0.2638, 0.4272, 0.0984], ["P", "2i", 0.3225, 0.8104, 0.5525], ["O", "2i", 0.0652, 0.2333, 0.4169], ["O", "2i", 0.0903, 0.4288, 0.7179], ["O", "2i", 0.0995, 0.443, 0.0523], ["O", "2i", 0.1207, 0.947, 0.1815], ["O", "2i", 0.1223, 0.8709, 0.8815], ["O", "2i", 0.1722, 0.6388, 0.5471], ["O", "2i", 0.1744, 0.169, 0.6271], ["O", "2i", 0.2542, 0.4049, 0.2534], ["O", "2i", 0.2705, 0.2612, 0.9568], ["O", "2i", 0.2877, 0.7908, 0.0435], ["O", "2i", 0.2958, 0.8192, 0.3933], ["O", "2i", 0.3428, 0.9979, 0.6989], ["O", "2i", 0.3685, 0.4408, 0.5966], ["O", "2i", 0.3952, 0.1274, 0.1108], ["O", "2i", 0.4346, 0.6093, 0.1428], ["O", "2i", 0.4992, 0.8019, 0.5702]], "relaxed_in": "r²SCAN", "starting_structure": "a calculated one from the Materials Project"}, "values": {"refractive_index_at_long_wavelengths": 1.6, "electronic_permittivity": 2.55, "refractive_index_at_589_nm": 1.61, "refractive_index_at_589_nm_by_polarisation": {"at 55° from a": 1.6, "at 12° from b": 1.61, "at 36° from c": 1.61}, "birefringence_at_long_wavelengths": 0.011, "birefringence_at_589_nm": 0.011, "abbe_number": 87, "onset_of_direct_absorption_at_1_per_μm_eV": 7.73, "onset_above_band_gap_eV": 0.67, "onset_of_direct_absorption_at_10_per_μm_eV": 8.73, "direct_absorption_at_589_nm_per_μm": 0, "efficiency_of_an_ideal_solar_cell_0.5_μm_thick_by_direct_absorption_percent": 0.0}, "measured": ["Measured on Mg3(PO4)2 (farringtonite, P21/c): refractive index 1.544 (at 589 nm, middle principal value, natural mineral).", "Measured on Mg3(PO4)2 (farringtonite, P21/c): refractive index 1.54 (at 589 nm, least principal value).", "Measured on Mg3(PO4)2 (farringtonite, P21/c): refractive index 1.559 (at 589 nm, greatest principal value, natural mineral)."], "ground_state": {"method": "r²SCAN", "program": "dft", "energy_above_hull_meV_per_atom": 15, "magnetic_order": "none"}, "notes_on_the_results": {"notes": ["Every transition is moved up by 1.14 eV, which makes the least direct gap 7.08 eV, as in HSE06. The band gap in HSE06 is 7.06 eV, and without phonons nothing is absorbed between the two.", "The transition across r²SCAN's least direct gap, at Γ, is forbidden or nearly so: its Kane energy 2|p|²/m is under 0.01 eV. The first transition at that point whose mean Kane energy is 1 eV or more lies 1.26 eV higher.", "Direct absorption that is under 1 per μm, but can still matter in a thick piece, begins at the least direct gap of 7.08 eV.", "Some polarisation reaches 1 per μm at 7.68 eV, and at 7.80 eV all of them do, a spread of 0.12 eV. The first polarisation lies at 43° from a and the last at 48° from b, 76° apart.", "Up to 14 eV, the mean ε₂, smoothed by 0.1 eV, has a peak of 3.2 at 12.1 eV.", "The remaining notes are on the crystal's structure and ground state.", "The crystal lies 15 meV per atom above another structure of this formula, a measured one (COD 2017953) in space group P2_1/c."]}, "run_times": {"this_property": ["HSE06 single point with band energies (52 atoms, 12 k-points, bands at 7 k-points): 75 s on 16 vCPUs (Intel Xeon).", "r²SCAN single point with independent-particle optics (52 atoms, 36 k-points, 317 bands, k·p interpolation between the k-points): 58 s on 16 vCPUs (AMD EPYC).", "r²SCAN single point with independent-particle optics (52 atoms, 36 k-points, 1 k-point for the optics, 95 empty bands): 30 s on 16 vCPUs (AMD EPYC).", "Together these used 43 vCPU-minutes."]}}